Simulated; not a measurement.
{"series": "MoOF2*, on the clean faces of conductors", "what_changes": "the face", "about": "These values are gathered from the members' own records, and the series may have further members that aren't given here. A pair of members is compared in the methods that have both. The methods disagree on it if two put it in opposite orders, each by more than any stated margin, and it's otherwise too close to tell if one is within that margin. Signs are counted likewise. A percentage is null where the mean size is within the margin. Agreement between methods doesn't show that they're right.", "quantities": [{"quantity": "the energy of MoOF2(g) → MoOF2*, in eV", "methods_and_checks": ["Plane-wave PAW DFT. rev-vdW-DF2 made the structures and vibrations, from starts that learned potentials proposed, and r²SCAN+rVV10, optB88-vdW and RPBE are single points on those structures. optB88-vdW is close kin to rev-vdW-DF2, so their agreement shows little, and RPBE has no dispersion, so it binds large fragments too weakly. A star marks what is adsorbed. Each fragment is alone in its cell on a clean face, where a film that grows is crowded and rough. Energies are electronic, with no zero-point energy unless they say so. Against 9 binding energies of H, O and small molecules on Ru, Rh and Ir, derived from measurements, the mean absolute error was 0.33 eV (29% of the mean size) in rev-vdW-DF2, 0.49 (43%) in r²SCAN+rVV10, 0.33 (29%) in optB88-vdW and 0.29 (25%) in RPBE. In rev-vdW-DF2, all of them were too strong. RPBE's error is mostly that of NH₃ and two alkanes, which it binds too weakly or not at all. In rev-vdW-DF2, 7 differences between them of over 0.2 eV (0.61 on average) were 25% off, and 100% had the right sign. So rev-vdW-DF2 missed our pass mark (0.2 eV and 25%, with differences under 50% off and 85% right in sign). Trends between faces are barely tested. No measured case had a halogen, a precursor or a large ligand, or was on Mo or a compound. In all 26 whole reactions that were checked against tabulated enthalpies (of metal halides, carbonyls and RuO₄), all four methods put the way from the gaseous precursor to the film too far uphill, by a mean 1.6 to 1.9 eV a molecule (47% to 57% of the mean size). Their spread doesn't show this error, and how it's shared among the steps is unknown."], "members": [{"member": "Mo(110)", "note": "In DFT 1 of its 5 starts didn't stay whole, and the lowest of those became MoF2* + O*, so this minimum may be a high and short-lived one, whose energy is no guide to how strongly the face binds it.", "rev-vdW-DF2": -4.45, "r²SCAN+rVV10": -4.63, "optB88-vdW": -4.44, "RPBE": -3.09}, {"member": "Mo(111)", "rev-vdW-DF2": -6.04, "r²SCAN+rVV10": -6.42, "optB88-vdW": -5.95, "RPBE": -4.64}, {"member": "Mo(321)", "note": "In DFT 2 of its 5 starts didn't stay whole, and the lowest of those became MoOF* + F*, so this minimum may be a high and short-lived one, whose energy is no guide to how strongly the face binds it.", "rev-vdW-DF2": -5.5, "r²SCAN+rVV10": -5.78, "optB88-vdW": -5.44, "RPBE": -3.95}], "agreement": {"margin": 0.05, "all methods but RPBE": {"on_each_member's_sign": {"agree": 3, "disagree": 0}, "on_each_pair's_order": {"agree": 3, "disagree": 0}}, "all methods": {"on_each_member's_sign": {"agree": 3, "disagree": 0}, "on_each_pair's_order": {"agree": 3, "disagree": 0}}, "r²SCAN+rVV10 against rev-vdW-DF2": {"on_each_member's_sign": {"agree": 3, "disagree": 0}, "on_each_pair's_order": {"agree": 3, "disagree": 0}, "mean_difference": -0.28, "mean_absolute_difference_as_percent_of_the_mean_size": 5.3, "mean_absolute_difference_in_changes_between_members_as_percent_of_their_mean_size": 12.6}, "optB88-vdW against rev-vdW-DF2": {"on_each_member's_sign": {"agree": 3, "disagree": 0}, "on_each_pair's_order": {"agree": 3, "disagree": 0}, "mean_difference": 0.0533, "mean_absolute_difference_as_percent_of_the_mean_size": 1.0, "mean_absolute_difference_in_changes_between_members_as_percent_of_their_mean_size": 5.0}, "RPBE against rev-vdW-DF2": {"on_each_member's_sign": {"agree": 3, "disagree": 0}, "on_each_pair's_order": {"agree": 3, "disagree": 0}, "mean_difference": 1.44, "mean_absolute_difference_as_percent_of_the_mean_size": 27.0, "mean_absolute_difference_in_changes_between_members_as_percent_of_their_mean_size": 11.9}}}]}